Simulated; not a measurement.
{"formula": "HfO2", "space_group": "Pca2_1", "property": "point defect", "of": {"defect": "B on O's site", "site": ["O", "4a", 0.133, 0.43, 0.3602]}, "method": {"name": "HSE06 supercell at one k-point, with the atoms relaxed from where r²SCAN left them after a search in PBEsol, and corrected for its size, with r²SCAN's changes of energy in a larger supercell of 192 atoms", "program": "VASP 6.6.1, with our DFT code for the band gap and the permittivities, and pydefect 0.10.1 for the correction", "known_error": "This sort of defect wasn't checked systematically, but donors' levels deeper than 0.1 eV were 0.3 eV from measured ones on average, and anion vacancies' 0.5 eV; those tests had no larger supercell and no relaxation in the hybrid. This method failed a later check on impurities of many sorts, though it would have passed without the cases in Ge. It missed 11 of 52 measured levels, and we allowed at most a fifth. With each missed one put at a band edge, it was off by 17% of the gap on average, and a guess of mid-gap by 24%. That leaves out 54 more, which it hadn't settled or hadn't been run for. Of the 33 in hosts other than Ge it missed 2, and was off by 9%, against that guess's 24%."}, "notes": ["VASP then relaxed the perfect cell and seven of the defect's structures in HSE06, on the same lattice. The perfect cell's atoms moved by up to 0.01 Å, which gained 0.02 eV, and the defect's structures were given the same moves beforehand. The valence-band top is the perfect cell's highest level, moved by r²SCAN's step from its k-point to the true top, and the gap of 6.1 eV is HSE06's by our DFT code. These values leave out spin–orbit coupling, which narrows the ground state's gap by 0.05 eV.", "The remaining notes are on the crystal's structure and ground state.", "The gap in r²SCAN is typically 20 to 30% too narrow, by our tests."], "caution": "Some of these results are doubtful; see the notes after them.", "values": {"host_band_gap_eV": 6.08, "stable_charges": [3, 2, 1, 0, -1, -3], "further_charges_may_be_stable": true, "transition_levels": [{"charges": "+3/+2", "above_valence_band_eV": 3.86, "below_conduction_band_eV": 2.23}, {"charges": "+2/+1", "above_valence_band_eV": 3.89, "below_conduction_band_eV": 2.2}, {"charges": "+1/0", "above_valence_band_eV": 4.1, "below_conduction_band_eV": 1.98}, {"charges": "0/-1", "above_valence_band_eV": 4.2, "below_conduction_band_eV": 1.89}, {"charges": "-1/-3", "above_valence_band_eV": 4.57, "below_conduction_band_eV": 1.51}], "capture_of_a_carrier": {"charge_before": 2, "captures": "hole", "zero_phonon_line_eV": 3.86, "relaxation_energy_eV": 1.47, "mean_phonon_energy_meV": null, "huang_rhys_factor": null, "classical_barrier_to_nonradiative_capture_eV": null, "emission_peak_if_radiative_eV": 2.39, "emission_width_at_300_K_eV": 0.83}}, "structure": {"cell": {"a": 5.247, "b": 5.031, "c": 5.06}, "sites": [["Hf", "4a", 0.0325, 0.233, 0], ["O", "4a", 0.133, 0.43, 0.3602], ["O", "4a", 0.2321, 0.9611, 0.7499]], "relaxed_in": "r²SCAN", "starting_structure": "a calculated one from the Materials Project"}, "ground_state": {"method": "r²SCAN", "program": "our DFT code", "energy_above_hull_meV_per_atom": 20, "magnetic_order": "none"}, "notes_on_the_results": {"notes": ["Charges from +3 to −3 were calculated, in a supercell of 96 atoms whose images lie 10.5 Å apart. There, at one mean-value k-point, away from Γ, VASP relaxed 104 defect structures with PBEsol, and then, with r²SCAN, the best at each charge that the defect held. A relaxation stops, often at its first step in the second functional, once it is predicted to gain under 4 meV more in the first or 8 meV in the second, and that gain is counted. One that runs out of steps may have up to 50 meV left. The size correction (after Kumagai and Oba) uses a static permittivity of 19 to 24 by axis. Each of two sites of O had its own search through the charges. The numbers here are for the site O1, on which the defect costs least in r²SCAN, to within 0.05 eV, at a charge of 0.", "With r²SCAN, VASP also relaxed the states that are stable or nearly so in a larger supercell, of 192 atoms whose images lie 14.3 Å apart, and corrected them likewise. That changed their energies by +0.17 eV at +3, +0.05 eV at +2, 0.00 eV at +1, +0.02 eV at 0, +0.02 eV at −1, +0.03 eV at −2 and +0.04 eV at −3. HSE06 wasn't run in that cell, and its energies at those charges are given the same changes. A still larger cell might move a level by up to as much again, either way.", "As the Fermi level rises through the gap, the defect's charge goes from +3 to +2, then +1, then 0, then −1, then −3. (+3/+2) lies 3.86 eV above the valence-band top and 2.23 eV below the conduction-band bottom. (+2/+1) lies 3.89 eV above the valence-band top and 2.20 eV below the conduction-band bottom. (+1/0) lies 4.10 eV above the valence-band top and 1.98 eV below the conduction-band bottom. (0/−1) lies 4.20 eV above the valence-band top and 1.89 eV below the conduction-band bottom. (−1/−3) lies 4.57 eV above the valence-band top and 1.51 eV below the conduction-band bottom. It takes more than one electron at once (negative U), and there the charge −2 lies 0.30 eV higher.", "Counting from the valence-band top, the study from r²SCAN's energies, in the same gap, has (+3/+2) at 3.61 eV; (+2/+1) at 3.85 eV; (+1/0) at 3.92 eV; (0/−1) at 4.18 eV; (−1/−3) at 4.45 eV.", "At a charge of −3, it has 4 Hf at 2.11 to 2.22 Å, where O had 3 Hf at 2.03 to 2.14 Å, and lies 0.4 Å off the site. At a charge of −1, it has 1 O at 1.59 Å, where O had 3 Hf at 2.03 to 2.14 Å (of which 3 Hf are now 2.29 to 2.40 Å away), and lies 1.0 Å off the site. At a charge of 0, with one unpaired electron and 73% of the atoms' spin on one B and two Hf, it has 1 O at 1.53 Å, where O had 3 Hf at 2.03 to 2.14 Å (of which 3 Hf are now 2.36 to 2.43 Å away), and lies 0.9 Å off the site. At a charge of +1, it has 2 O at 1.53 to 1.61 Å and 1 Hf at 2.31 Å, where O had 3 Hf at 2.03 to 2.14 Å (of which 2 Hf are now 2.30 to 3.01 Å away), and lies 1.2 Å off the site. At a charge of +2, with one unpaired electron and 64% of the atoms' spin on one B and one Hf, it has 2 O at 1.48 Å and 1 Hf at 2.33 Å, where O had 3 Hf at 2.03 to 2.14 Å (of which 2 Hf are now 2.36 to 3.24 Å away), and lies 1.3 Å off the site.", "The defect's own relaxation in HSE06 gained 0.01 eV at +3, 0.01 eV at +2, 0.02 eV at +1, 0.02 eV at 0, 0.02 eV at −1, 0.02 eV at −2 and 0.01 eV at −3.", "At a charge of +2 the defect can capture a hole from the valence-band top, which frees 3.86 eV. The atoms then rearrange, by 12.4 amu^½ Å in mass-weighted distance, and give 1.47 eV to phonons, so the emission peaks at 2.39 eV. Of that relaxation, 0.48 eV is the correction for the cell's size, mostly for the ions' polarisation beyond it. The motion and its forces are only those within the cell. An atom moves by 1.5 Å or more, so that distance is too long if a like site lies nearer. By the forces that set off that motion, the phonons' mean energy is 77 meV, and so the Huang–Rhys factor is 19. That makes the band 0.79 eV wide at half its height in the cold, and 0.83 eV at 300 K. The two states' parabolas cross 0.98 eV up, which is the classical barrier to capture without light. Any error in HSE06's gap passes into these energies. One pair of parabolas doesn't describe so long a move, so the phonons' energy, the Huang–Rhys factor and the barrier can't be trusted. In our one test, HSE06 put the emission of C in GaN 0.6 eV too low.", "The levels on the other site are only for information, and are from r²SCAN's energies in the first supercell, counted from HSE06's valence-band top. On O2 it costs 0.17 eV less in mid-gap, and has (+3/+1) at 3.90 eV; (+1/0) at 4.11 eV; (0/−2) at 4.32 eV; (−2/−3) at 4.40 eV.", "No charge more positive than +3 was calculated, though it may reach one, so a level may be missing. Only the nearest neighbours are listed, so longer bonds may be left out. An element's sites are numbered in the order in which the structure lists them.", "The charges +2, +1 and 0 are stable by 0.10 eV at most, which is within this method's error, so they may not all be stable. HSE06 often makes so wide a gap too narrow, by a few tenths of an eV or, in the widest, by over 2 eV, so levels may lie further from one edge or both than is given, and one just inside the true gap may be missed.", "The functionals r²SCAN and HSE06 agree that this defect can turn positive (a donor level) or negative (an acceptor level), and that it is stable at a charge of +3, +2, +1, 0, −1 and −3. A level counts here however deep it is, and needn't dope the crystal. Further charges may be stable in each. Of the levels that can be compared, (+3/+2) differs most: r²SCAN and HSE06 put it 59% and 63% of the way up their gaps, and differ by 4% of the gap. These results aren't independent: the hybrid starts from r²SCAN's structures and spins and tries no other charge, and r²SCAN takes HSE06's band edges. The defect wasn't calculated in DD-RSH-CAM.", "The remaining notes are on the crystal's structure and ground state.", "The crystal lies 20 meV per atom above another structure of this formula, a measured one (COD 1528988) in space group P2_1/c."]}, "run_times": {"this_property": ["Our DFT code, r²SCAN single point (12 atoms, 96 k-points): 13 s on 4 vCPUs (AMD EPYC).", "Our DFT code, HSE06 single point with band energies (12 atoms, 36 k-points, bands at 10 k-points): 60 s on 16 vCPUs (AMD EPYC).", "Our DFT code, r²SCAN single point with band energies (12 atoms, 128 k-points, bands at 4 k-points): 17 s on 4 vCPUs (AMD EPYC).", "Our DFT code, r²SCAN DFPT Γ-point phonons, permittivity and Born charges with their ground state (12 atoms, 96 k-points, further k-points of its own for the field's response): 32 s on 16 vCPUs (AMD EPYC).", "pydefect, finite-size charge corrections, 123 runs: 2 to 4 s each on 4 vCPUs, summing to 4.4 min.", "Its runs, timed or not, include those on the perfect crystal, and the semilocal search for the defect's structures."]}}